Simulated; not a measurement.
{"formula": "HfRh6Zn5", "space_group": "Cmmm", "property": "plasma frequency and Fermi velocity", "method": {"name": "r²SCAN", "program": "The DFT code and BoltzTraP2 26.3.1", "known_error": "In our tests on 28 metals, its plasma frequencies missed the measured ones by 13% in the median and were mostly too high, most of all in the magnets Fe and FeSn, at 1.7 and 2.6 times the measured."}, "notes": ["BoltzTraP2 interpolated the bands from 516 irreducible k-points. The sums over the Fermi surface are at 300 K, without spin–orbit coupling. The plasma frequency is Drude's, unscreened. All electrons are taken to have one mean free path λ, which isn't calculated. Correlations that make electrons heavier are left out."], "values": {"plasma_frequency_eV": 4.7, "rms_fermi_velocity_1e5_m_per_s": 5.75, "resistivity_times_mean_free_path_1e-16_ohm_m2": 13.2, "lowest_plasma_frequency_eV": 4.2, "highest_plasma_frequency_eV": 5.42, "resistivity_times_mean_free_path_along_best_axis_1e-16_ohm_m2": 10.4, "resistivity_times_mean_free_path_along_worst_axis_1e-16_ohm_m2": 15.8}, "structure": {"cell": {"a": 4.291, "b": 12.8, "c": 6.063}, "sites": [["Hf", "2a", 0, 0, 0], ["Rh", "4l", 0, 0.5, 0.2588], ["Rh", "8n", 0, 0.1696, 0.2541], ["Zn", "2d", 0, 0, 0.5], ["Zn", "4i", 0, 0.3332, 0], ["Zn", "4j", 0, 0.3344, 0.5]], "relaxed_in": "r²SCAN", "starting_structure": "a calculated one from the Alexandria database"}, "ground_state": {"method": "r²SCAN", "program": "dft", "energy_above_hull_meV_per_atom": 0, "magnetic_order": "none"}, "notes_on_the_results": {"notes": ["The plasma frequency is 5.42 eV along a, 4.39 along b and 4.20 along c, with a root mean square of 4.70. On their own k-mesh, these sums have 0.36 states per eV and atom at the Fermi level.", "The resistivity times λ is 10.4 × 10⁻¹⁶ Ω m² along a, 14.8 along b and 15.8 along c, with a harmonic mean of 13.2."]}, "run_times": {"this_property": ["r²SCAN single point with band energies, 5 runs (12 atoms, 270 k-points): from 11 s (bands at 88 k-points) to 24 s (bands at 320 k-points) on 16 vCPUs (AMD EPYC), summing to 82 s.", "BoltzTraP2, band interpolation and Boltzmann transport, 3 runs (12 atoms, 6 bands): from 6 s (88 irreducible k-points) to 6 s (516 irreducible k-points) on 4 vCPUs (AMD EPYC), summing to 18 s.", "Together these used 23 vCPU-minutes."]}}